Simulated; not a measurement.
{"subject": "Diffusion of one Ir adatom on Si(100)-(2×1), with one OH and one H on each dimer, and every OH on the same side of the row", "series": ["Adatoms on Si(100)-(2×1), with one OH and one H on each dimer, and every OH on the same side of the row, in which the adatom changes"], "substrate": "The cell has H₂₄O₄Si₅₆ and one adatom, in 10.87 × 10.87 Å at 90°, and is 26.5 Å high. The slab was cut from the bulk crystal, with 7 atomic layers and an H-capped back. The lowest 2 layers and their H are held. The best arrangements from annealing with the learned potential PET-MAD-S were at most 0.01 eV lower in DFT. Its lattice constants are r²SCAN+rVV10's. The clean slab was relaxed in each semilocal method, also from one random shake, which found nothing lower by over 0.02 eV.", "method": {"r²SCAN+rVV10": "Plane-wave PAW in the DFT code, with a cutoff of 570 eV (the middle of a smooth one), 2 × 2 k-points shifted off Γ, Gaussian smearing of 0.01 eV extrapolated to zero, and a dipole correction. Spin is collinear, with a free moment. Each site and saddle is converged to 0.03 eV/Å on DFT's own forces, and each saddle's DFT curvature along its path is negative or nearly zero, unless a doubt says otherwise. Forces had an SCF tolerance of 1e-6 eV an atom, which is looser than the default. Each energy had the default, and the program's search for lower electronic states.", "rev-vdW-DF2": "Converged in the same way in the same cell, with a cutoff of 510 eV. Its points began at r²SCAN+rVV10's, and it had no search of its own for other sites or paths.", "PBEsol": "Converged in the same way in the same cell, with a cutoff of 510 eV. Its points began at r²SCAN+rVV10's, and it had no search of its own for other sites or paths.", "HSE06+D3(BJ)": "Single points on r²SCAN+rVV10's structures, at 510 eV, with the search for lower electronic states. D3 has its published weights, under which its coefficients can jump along a path, so the barriers are HSE06's without it. Only each route's highest saddle was repeated.", "search": "The learned potential PET-MAD-S v1.6.0, corrected to this case's 761 r²SCAN+rVV10 points, proposed the structures. From 25 unlike places it found 25 sites and traced 75 paths between sites. Exchange with the surface's atoms isn't covered. Every energy here is DFT's, but which sites a saddle joins, and the stability of each point in other directions, rest on that corrected potential. Two uncorrected potentials also relaxed starts on and between the surface's caps. DFT tried 3 proposals of theirs, which gave no site under the lowest until then. Further rounds let routes stop at minima beneath the surface that lie above the lowest site, but DFT converged no lower route, so the sites and routes are the earlier rounds'.", "left_out": "The energies have no zero-point or thermal part, and no spin–orbit coupling. The cell is neutral, and the surface has no defects but those named."}, "known_errors": ["Against 87 measured barriers on flat faces, mostly of metals, r²SCAN+rVV10's median error is 26% (0.08 eV), more often too high than too low, which misses our mark of 20%. Between cases that share an adatom or a substrate and differ by over 0.1 eV, it has the right order in 169 of 186 pairs, with a mean error of 47% of the mean difference. The measurements have errors too, and those of different laboratories sometimes differ severalfold. Only 9 of them aren't on metals (Ge(001), Si(001), TiO2(110), graphene), and there the median error is 31% (0.09 eV), or 26% in PBEsol.", "Against 26 measured adsorption energies of metal atoms, nearly all on metals, r²SCAN+rVV10's median error is 26% (0.53 eV; always guessing the measured median gives 15%), and it binds too strongly in 21. That misses our mark of 10%.", "A harder search from other starts, begun on another potential, was made for 19 random cases of this sort (4 slower ones, on the less symmetric faces above all, had not ended, and may do worse). It changed 1 of 18 barriers by over 0.03 eV (+0.12 eV), and 3 more had a value in only one of the searches. Rearranged structures are only met by chance, and it met one over 0.1 eV below the usual search's lowest in 4 of those cases. In one its lowest site was 0.1 eV (3%) lower.", "Thicker or wider slabs of this sort weren't tried with an adatom."], "meanings": "An adsorption energy is from the clean slab and the free atom, and is negative where the atom binds. A barrier for hopping is the highest saddle on the lowest route that was found from the adatom's lowest site to a copy of it, less that site's energy. A structure counts as rearranged, and not as a site, if an atom of the slab has left its place, or if the adatom lies over 2 Å below where it would touch the slab from above (by covalent radii). The capping O isn't counted in that height, so a site may lie between the caps or under them. At a site no such O has come off the slab. Hydrogen isn't counted in that height, and at a site the hydrogens may have turned, and one may have left its atom, by up to 4.2 Å.", "doubts": ["Some of these results are doubtful; see the notes after them."], "energies_eV": {"barrier for hopping, in the easiest direction": {"r²SCAN+rVV10": 1.211, "rev-vdW-DF2": 1.084, "HSE06": 1.192}, "adsorption energy": {"r²SCAN+rVV10": -6.158, "rev-vdW-DF2": -6.199, "HSE06+D3(BJ)": -5.72}, "adsorption energy in a structure with a surface bond to H opened": {"r²SCAN+rVV10": -5.265, "rev-vdW-DF2": -5.434, "PBEsol": -6.068}}, "not_found": ["PBEsol lacks a value where it didn't converge on such a point near the leading method's.", "r²SCAN+rVV10 has no barrier for hopping in any other direction, as its search ended at its limit of paths or time with no route for that."], "agreement_between_methods": ["The barrier for hopping spans 0.127 eV among these 3 methods, or 11% of their mean size.", "The adsorption energy spans 0.479 eV among these 3 methods, or 8% of their mean size.", "The adsorption energy in a structure with a surface bond to H opened spans 0.803 eV among these 3 methods, or 14% of their mean size.", "They agree on the sign of each energy that more than one of them gives."], "rates_per_second": {"about": "At 25, 100, 250 and 400 °C, for crossing one copy of that saddle from the site that its barrier counts from, by transition-state theory with no tunnelling or recrossing. Every method takes r²SCAN+rVV10's prefactors, which treat the adatom alone, on a held slab, as a quantum harmonic oscillator. The prefactors haven't been checked against measurements, and an error of 0.1 eV in a barrier changes a rate 49-fold at 25 °C and 5.6-fold at 400 °C.", "hopping, in the easiest direction": {"prefactor": "4.4e12, 4.4e12, 4.3e12, 4.3e12 (from vibrations of 4.2, 4.9 and 5.4 THz at the site, and 4.6 and 5.6 THz across the saddle)", "r²SCAN+rVV10": "1.5e-8, 1.9e-4, 9.4e0, 3.7e3", "rev-vdW-DF2": "2.1e-6, 1.0e-2, 1.6e2, 3.3e4", "HSE06": "3.1e-8, 3.5e-4, 1.4e1, 5.2e3", "fastest_over_slowest": "1.4e2, 52, 17, 8.9"}}, "routes_in_r²SCAN+rVV10": {"barrier for hopping, in the easiest direction": "The route runs along the dimer rows. On the corrected potential the route has 4 moves, of 0.1, 3.8, 0.3 and 0.2 Å, and advances by (-2.7, -2.7) Å. A move of under 0.3 Å is the surface's own rearrangement, such as a dimer's flip."}, "sites_and_saddles_in_r²SCAN+rVV10": {"lowest site": {"nearest_neighbours_A": "1 Si at 2.27, 1 Si at 2.29, 1 Si at 2.35, 1 Si at 2.40, 1 Si at 2.49, 2 Si at 2.57", "height_over_the_clean_slab's_outermost_atom_A": -2.27, "most_displaced_atom_of_the_slab_but_any_H_that_keeps_its_bond": "O, by 0.80 Å", "adatom's_Bader_charge_e": -2.12, "adatom's_Hirshfeld_moment_muB": 0.1, "cell's_moment_muB": 1.0, "highest_filled_and_lowest_empty_level_at_the_sampled_k_points_from_the_vacuum_eV": {"r²SCAN+rVV10": [-4.38, -3.93], "HSE06+D3(BJ)": [-4.54, -3.82]}, "atoms_around_the_adatom_A": "Ir 0.00 0.00 0.00; Si -1.60 0.89 -1.35; Si 0.86 2.03 0.61; Si -2.12 -0.86 0.53; Si 1.55 -1.59 -0.91; Si 0.16 -0.23 -2.47; Si 2.53 0.16 0.41; Si -0.26 -2.53 0.41; O 0.75 2.72 2.09; H 0.14 -3.05 1.75; H 3.06 -0.28 1.73; O -2.92 -0.61 1.96; H -2.40 -0.17 2.64; Si 1.53 3.73 -0.94"}, "saddle of the hop in the easiest direction": {"energy_over_the_lowest_site_eV": 1.211, "place": "beneath the surface", "nearest_neighbours_A": "1 Si at 2.20, 1 Si at 2.29, 1 Si at 2.38, 1 Si at 2.40, 1 Si at 2.48", "height_over_the_clean_slab's_outermost_atom_A": -2.65, "most_displaced_atom_of_the_slab_but_any_H_that_keeps_its_bond": "O, by 0.97 Å, with its neighbours 1 H at 0.96, 1 Si at 1.64 Å", "adatom's_Hirshfeld_moment_muB": 0.23, "cell's_moment_muB": 1.0, "highest_filled_and_lowest_empty_level_at_the_sampled_k_points_from_the_vacuum_eV": {"r²SCAN+rVV10": [-4.54, -4.08], "HSE06+D3(BJ)": [-4.73, -3.94]}, "adatom's_rough_share_of_the_motion_along_the_path": 0.68, "atoms_around_the_adatom_A": "Ir 0.00 0.00 0.00; Si -1.93 0.66 0.81; Si 0.97 -1.87 0.88; Si -0.29 2.30 -0.54; Si 0.94 0.81 -2.05; Si 2.39 -0.45 -0.44; Si -1.70 -1.72 -1.92; Si -0.41 -3.15 -0.51; Si -3.29 -0.53 -0.61; Si -0.43 -0.46 -3.42; H 1.42 -2.40 2.20; Si 1.52 3.19 0.65; Si 3.22 1.46 0.65; O -2.58 1.37 2.15; H -1.96 1.83 2.72"}, "other site 1": {"energy_over_the_lowest_site_eV": 0.025, "nearest_neighbours_A": "1 Si at 2.31, 2 Si at 2.40, 2 Si at 2.49, 2 Si at 2.51", "height_over_the_clean_slab's_outermost_atom_A": -2.35, "most_displaced_atom_of_the_slab_but_any_H_that_keeps_its_bond": "Si, by 1.15 Å, with its neighbours 1 Si at 2.31, 1 Si at 2.32, 1 Si at 2.36, 1 Ir at 2.51 Å", "adatom's_Bader_charge_e": -1.87, "adatom's_Hirshfeld_moment_muB": 0.28, "cell's_moment_muB": 1.0, "highest_filled_and_lowest_empty_level_at_the_sampled_k_points_from_the_vacuum_eV": {"r²SCAN+rVV10": [-4.77, -4.43]}, "atoms_around_the_adatom_A": "Ir 0.00 0.00 0.00; Si 0.25 -0.25 -2.28; Si -2.32 -0.40 0.43; Si 0.41 2.32 0.47; Si -0.13 -2.46 0.39; Si 2.46 0.14 0.40; Si -1.76 1.78 -0.12; Si 1.68 -1.67 -0.81; H 0.13 -2.90 1.79; H 2.90 -0.12 1.80; O 0.75 2.70 2.04; O -2.81 -0.81 1.98; H -2.26 -0.48 2.69; Si -1.22 -1.45 -3.65; Si 1.45 1.22 -3.65"}, "other site 2": {"energy_over_the_lowest_site_eV": 0.754, "nearest_neighbours_A": "1 H at 1.62, 2 Si at 2.36, 1 Si at 2.37, 1 Si at 2.42, 1 Si at 2.51, 1 Si at 2.53", "height_over_the_clean_slab's_outermost_atom_A": -2.03, "most_displaced_atom_of_the_slab_but_any_H_that_keeps_its_bond": "H, by 2.77 Å, with its neighbours 1 Ir at 1.62 Å", "adatom's_Hirshfeld_moment_muB": 0.06, "cell's_moment_muB": 1.0, "highest_filled_and_lowest_empty_level_at_the_sampled_k_points_from_the_vacuum_eV": {"r²SCAN+rVV10": [-4.65, -4.1]}, "atoms_around_the_adatom_A": "Ir 0.00 0.00 0.00; H 0.18 -0.09 1.61; Si -2.31 -0.42 0.20; Si 0.04 -2.32 -0.43; Si 0.59 2.28 0.23; Si -1.62 1.72 -0.49; Si 0.42 -0.36 -2.44; Si 2.53 -0.08 0.01; Si 2.01 -1.82 -1.43; H 3.08 -0.51 1.33; O 0.83 2.85 1.76; H -2.48 -0.37 2.44; O -2.98 -0.73 1.70"}, "structure with a surface bond to H opened": {"found": "Apart from the search, by a relaxation that began with the atom inside such a bond. Here one O–H bond has gone from 0.96 to 3.53 Å, with that H 1.58 Å from the adatom. Any other method relaxed this structure.", "nearest_neighbours_A": "1 H at 1.58, 1 O at 2.04, 1 Si at 2.23, 1 Si at 2.28, 1 Si at 2.59", "height_over_the_clean_slab's_outermost_atom_A": -1.18, "most_displaced_atom_of_the_slab_but_any_H_that_keeps_its_bond": "H, by 3.25 Å, with its neighbours 1 Ir at 1.58 Å", "adatom's_Hirshfeld_moment_muB": 0.32, "atoms_around_the_adatom_A": "Ir 0.00 0.00 0.00; H 0.17 1.54 -0.33; O -1.02 -1.61 0.71; Si -0.14 -0.38 -2.19; Si 2.17 0.67 -0.28; Si -0.86 -2.32 -0.75; O 2.79 1.25 1.13; Si -1.47 1.10 -3.41; Si 3.64 -1.20 -0.75; H 3.10 2.17 1.18; Si 1.36 -1.62 -3.50; Si 2.76 2.28 -2.00; Si 0.89 -3.95 -0.84"}}, "clean_surface": {"band_edges_on_a_Γ_centred_2x2_mesh_from_the_vacuum_eV": {"r²SCAN+rVV10": [-4.86, -3.55], "HSE06+D3(BJ)": [-5.15, -3.41]}, "the_same_at_the_k_points_of_the_adatom's_runs,_which_can_miss_the_edges": {"r²SCAN+rVV10": [-4.92, -3.38], "HSE06+D3(BJ)": [-5.21, -3.23]}}, "free_atom": {"moment_muB": {"r²SCAN+rVV10": 3.0, "rev-vdW-DF2": 3.0, "PBEsol": 3.0, "HSE06+D3(BJ)": 3.0}}, "notes_on_the_results": {"doubts": ["The search's lowest site opens no bond of the surface's caps. A separate start, with the atom inside one of the surface's bonds to H, ended with one O–H bond open, 0.89 eV higher in r²SCAN+rVV10. That is only a local minimum, and the search itself converged a lower one with such a bond open, 0.55 eV above its lowest site.", "The search in r²SCAN+rVV10 ended with a site or path that DFT hadn't converged and that might change a barrier.", "The search in r²SCAN+rVV10 stopped at its limit of paths or time, with rival routes untraced, so a barrier may be too high, and the direction that is called the easiest is only the easiest that was found.", "In r²SCAN+rVV10 the routes are those of an earlier round of the search. The last round's corrected potential lost one of them, or put its site or top at a point that DFT hadn't converged, within 0.1 eV.", "At the lowest site the atom lies within the top layers, with six or more of their atoms around it, so it is no ordinary adatom.", "The saddle of the hop in the easiest direction lies beneath the surface."]}, "run_times": ["r²SCAN+rVV10 relaxation of a clean slab (84 atoms): 84 s on 16 vCPUs (AMD EPYC).", "search for sites and paths on the learned potential PET-MAD-S v1.6.0 (85 atoms): 6,368 s on 8 vCPUs (AMD EPYC).", "r²SCAN+rVV10 single points that steer the search in the DFT code, 118 runs (85 atoms): 46 to 408 s each on 16 vCPUs (AMD EPYC, AMD EPYC 9755, AMD EPYC 9R45, Intel Xeon, Intel Xeon 6975P-C, Intel Xeon Platinum 8375C, Intel Xeon Platinum 8488C).", "search for sites and paths on the learned potential PET-MAD-S v1.6.0, corrected to the DFT points so far, 25 runs (85 atoms): 1,998 to 14,579 s each on 16 vCPUs (AMD EPYC, Intel Xeon).", "r²SCAN+rVV10 points that settle a minimum, and its search for lower states, in the DFT code, 13 runs (85 atoms): 246 to 671 s each on 16 vCPUs (AMD EPYC, AMD EPYC 9755, Intel Xeon, Intel Xeon 6975P-C).", "r²SCAN+rVV10 points that settle a saddle, and its search for lower states, in the DFT code, 34 runs (85 atoms): 123 to 1,601 s each on 16 vCPUs (AMD EPYC, AMD EPYC 9755, AMD EPYC 9R45, Intel Xeon, Intel Xeon 6975P-C).", "search for sites between the caps, on the learned potential PET-MAD-S v1.6.0 (85 atoms): 198 s on 16 vCPUs (Intel Xeon).", "search for sites between the caps, on the learned potential PET-OMat-S v1.0.0 (85 atoms): 174 s on 16 vCPUs (Intel Xeon).", "r²SCAN+rVV10 single points that steer the search in the DFT code, 76 runs (85 atoms): 11 to 31 s each on one H100.", "r²SCAN+rVV10 points that settle a saddle, and its search for lower states, in the DFT code, 20 runs (85 atoms): 32 to 114 s each on one H100.", "r²SCAN+rVV10 points that settle a minimum, and its search for lower states, in the DFT code, 8 runs (85 atoms): 42 to 130 s each on one H100.", "r²SCAN+rVV10 single point of a clean slab, with the search for lower states, in the DFT code (84 atoms): 50 s on 16 vCPUs (AMD EPYC).", "r²SCAN+rVV10 states of a free atom in the DFT code (1 atoms): 242 s on 8 vCPUs (AMD EPYC).", "r²SCAN+rVV10 single point of a clean slab, for its band edges, in the DFT code (84 atoms): 11 s on one H200.", "rev-vdW-DF2 relaxation of a clean slab, 2 runs (84 atoms): 27 to 84 s each on 16 vCPUs (AMD EPYC).", "rev-vdW-DF2 points that settle a minimum, and its search for lower states, in the DFT code, 3 runs (85 atoms): 68 to 76 s each on one H100.", "PBEsol relaxation of a clean slab, 2 runs (84 atoms): 25 to 59 s each on 16 vCPUs (AMD EPYC, Intel Xeon).", "PBEsol points that settle a minimum, and its search for lower states, in the DFT code, 3 runs (85 atoms): 69 to 76 s each on one H100.", "r²SCAN+rVV10 single points for the adatom's vibrations in the DFT code, 2 runs (85 atoms): 25 to 39 s each on one H100.", "rev-vdW-DF2 single point of a clean slab, with the search for lower states, in the DFT code (84 atoms): 55 s on 16 vCPUs (AMD EPYC).", "rev-vdW-DF2 states of a free atom in the DFT code (1 atoms): 81 s on 8 vCPUs (AMD EPYC).", "rev-vdW-DF2 points that settle a saddle, and its search for lower states, in the DFT code (85 atoms): 112 s on one H100.", "PBEsol single point of a clean slab, with the search for lower states, in the DFT code (84 atoms): 62 s on 16 vCPUs (AMD EPYC).", "PBEsol states of a free atom in the DFT code (1 atoms): 33 s on 8 vCPUs (AMD EPYC).", "PBEsol points that settle a saddle, and its search for lower states, in the DFT code (85 atoms): 77 s on one H100.", "HSE06+D3(BJ) single point of a clean slab, with the search for lower states, in the DFT code (84 atoms): 31 s on one H100.", "HSE06+D3(BJ) states of a free atom in the DFT code (1 atoms): 86 s on 8 vCPUs (AMD EPYC).", "HSE06+D3(BJ) single point of a clean slab, for its band edges, in the DFT code (84 atoms): 13 s on one H100.", "HSE06+D3(BJ) single points, with the search for lower states, in the DFT code (85 atoms): 54 s on one H100."]}